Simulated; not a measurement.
{"material": "amorphous C₇₂Si₂₀H₈ at 2.715 g/cm³", "family": "covalent amorphous films", "design": {"base": "C", "second": "Si", "second_percent": 20, "third": "H", "third_percent": 8, "fourth": null, "fourth_percent": 0, "packing": 96}, "nominal_atomic_percent": {"C": 72.0, "H": 8.0, "Si": 20.0}, "method": "Learned potentials (NEPs) cooled 6 melts of about 106 atoms (starting temperature 4000 K) at 8.8 to 140 K/ps, at the design's density. Of several coolings of each, the amorphous one of lowest energy was annealed by the learned potential PET-MAD. The amorphous ones were 3 from NEP89. r²SCAN+rVV10 then relaxed each glass's atoms at 0 K. Springs hindered gas molecules from forming while it was hot, and where there is Si they also hinder any O from bonding to C or H. The density is an input. So fast a quench leaves far more dangling bonds than a real film has, and the composition may really crystallise or unmix. VASP then calculated the cells in r²SCAN+rVV10 at one k-point, without spin. A cell counts as relaxed if no force is over 0.15 eV/Å. A learned potential proposes how the ions follow a strain or a field, and directions in which it slides are pinned. That can leave one cell's modulus a fifth too high. The moduli are Voigt's averages, an upper bound. Neighbours are counted within 0.4 Å of the sum of their covalent radii but not across four-membered rings, and their means are over the atoms other than hydrogen. The mean bond length averages each kind of bond's median, and leaves out bonds to hydrogen. The formation energy is from the elements' crystals and molecules, whose runs had their own cutoff and k-meshes, with no correction. The electrons' responses are plain r²SCAN's. The spectrum is of independent electrons on a finer mesh, with the empty bands raised by HSE06's shift. The index is at 633 nm, from ε∞ in a finite field, with that spectrum's dispersion. A defect's absorption can pull a cell's index below √ε∞.", "check_against_measurements": {"summary": "Against measurements on deposited films, at their measured densities, this method's mean error, and its root-mean-square error in a change, were: Young's modulus 15% high and 31% (9 cases, and 4 with no value); index 31% high and 76% (10 cases, and 7 with no value); dielectric constant κ 4% low and 23% (13 cases, and 1 with no value). Over amorphous materials of all sorts, they were 1% high and 2% for 50 bond lengths, and 1% high and 13% for 53 coordination numbers. The index did no better than predicting no change. No formation energy or thermal conductivity was compared.", "properties": {"Young's modulus": {"bar": "missed, with an error in a change of 31%, against a bar of 22% and 143% for predicting no change", "least_change_taken_as_resolved": "37%"}, "dielectric constant κ": {"bar": "missed, with an error in a change of 23%, against a bar of 15% and 40% for predicting no change", "least_change_taken_as_resolved": "27%"}, "mean bond length": {"bar": "missed, with an error in a change of 2.7% among films, against a bar of 2% and 22% for predicting no change", "least_change_taken_as_resolved": "4%"}, "mean coordination number": {"bar": "missed, with an error in a change of 13% (15% among films), against a bar of 10% and 69% for predicting no change", "least_change_taken_as_resolved": "17%"}}, "failed": {"refractive index": "an error in a change of 76%, against a bar of 3.5% and 18% for predicting no change"}}, "density_g_per_cm3": {"mean": 2.715, "standard_error": 0.0, "cells": 3}, "youngs_modulus_gpa": {"mean": 296.25, "standard_error": 6.004, "cells": 3}, "mean_coordination": {"mean": 3.615, "standard_error": 0.04, "cells": 3}, "mean_bond_length_angstrom": {"mean": 1.696, "standard_error": 0.018, "cells": 3}, "formation_energy_ev_per_atom": {"mean": 0.485, "standard_error": 0.012, "cells": 3}, "pressure_gpa": {"mean": 5.223, "standard_error": 3.946, "cells": 3}, "reuss_lower_bound_on_youngs_modulus_gpa": 272.508, "neighbours": {"C": {"C": {"number": 2.667, "median_distance_angstrom": 1.482}, "H": {"number": 0.101, "median_distance_angstrom": 1.099}, "Si": {"number": 0.697, "median_distance_angstrom": 1.911}}, "H": {"C": {"number": 0.885, "median_distance_angstrom": 1.099}, "Si": {"number": 0.115, "median_distance_angstrom": 1.454}}, "Si": {"C": {"number": 2.524, "median_distance_angstrom": 1.911}, "H": {"number": 0.048, "median_distance_angstrom": 1.454}, "Si": {"number": 1.587, "median_distance_angstrom": 2.31}}}, "notes_on_the_results": {"remarks": ["3 of the 6 melts ended with crystallites or stacked layers, and are left out.", "Cell 1 gave no response to a field. The electrons didn't reach self-consistency.", "Cell 4 gave no response to a field. The electrons didn't reach self-consistency.", "HSE06's highest filled and lowest empty levels at Γ, which may be a defect's, lie 0.32, 0.63 eV apart in the cells. It puts the six levels on each side of the gap 0.45 eV further apart, on average, than r²SCAN does."]}, "run_times": ["melt and quenches on learned NEPs in LAMMPS, and an anneal on PET-MAD-S 1.6, 6 runs (104 to 109 atoms): 7,517 to 8,070 s each on 4 vCPUs (AMD EPYC).", "r²SCAN+rVV10 relaxation in VASP, 3 runs (104 to 109 atoms): 225 to 313 s each on 16 vCPUs (AMD EPYC, Intel Xeon).", "a step, with no result, 2 runs: 3,217 to 3,551 s each on 16 vCPUs (AMD EPYC).", "r²SCAN+rVV10 elastic constants in VASP, 3 runs (104 to 109 atoms): 398 to 641 s each on 16 vCPUs (Intel Xeon).", "HSE06 levels in VASP, 2 runs (104 to 109 atoms): 66 to 72 s each on 16 vCPUs (AMD EPYC).", "r²SCAN optical spectrum in VASP, 2 runs (104 to 109 atoms): 219 to 400 s each on 16 vCPUs (AMD EPYC, Intel Xeon)."]}